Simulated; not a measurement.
{"formula": "NaLaNiWO6", "space_group": "P2_1/m", "property": "dielectric response", "method": {"name": "r²SCAN+U (U = 2.4 eV on Ni and 3 eV on W) finite displacements for the vibrations and the Born charges, by forces and Berry phases, and HSE06 perturbation theory for the electronic permittivity, at 0 K, in its magnetic order", "program": "dft", "known_error": "In our tests of this method on magnetic insulators in which HSE06 gave a value, most of them with a U, the electronic permittivity was typically 5% from the measured one (12 crystals, whose mean errors reached 10%), and the static one typically 7% (15, many measured at room temperature, whose mean errors reached 21%)."}, "notes": ["The indices and the reflectance, at normal incidence, hold well below the gap and above the vibrations, and the polarisability is by Clausius and Mossotti's relation. A single permittivity is a mean over directions, and the single index and the reflectance follow from the mean electronic permittivity. The principal indices are listed lowest first, and the birefringence is their spread.", "Tensors have x along a and y in the plane of a and b, and a Born tensor is that of the atom at its site's listed position, with a row for each direction of the field. An element's sites are numbered in the structure's order.", "The listed frequencies are harmonic, at Γ and transverse, with each degenerate set given once, and a negative one is imaginary. Stability away from Γ wasn't calculated.", "The values leave out spin–orbit coupling.", "The remaining notes are on the crystal's structure and ground state.", "In our tests on oxides of divalent Mn or Ni, the gap in r²SCAN with a U was mostly too narrow, by up to 1.8 eV.", "With spin–orbit coupling a gap in r²SCAN+U is usually too narrow, so it needn't be nearer the real one than the gap without.", "r²SCAN+U can choose the wrong magnetic order, or give one to a crystal that really has none."], "caution": "Some of these results are doubtful; see the notes after them.", "values": {"static_permittivity": null, "electronic_permittivity": 4.37, "ionic_permittivity": null, "refractive_index": 2.09, "principal_refractive_indices": [2.046, 2.105, 2.12], "birefringence": 0.073, "reflectance_below_the_gap": 0.125, "electronic_polarisability_Å3_per_formula_unit": 15.1, "static_permittivity_tensor": null, "electronic_permittivity_tensor": [[4.49, 0, -0.01], [0, 4.43, 0], [-0.01, 0, 4.19]], "born_charges_e": [{"site": "Na", "mean": 1.19, "tensor": [[1.13, 0, 0.11], [0, 1.14, 0], [-0.04, 0, 1.3]]}, {"site": "La", "mean": 4.13, "tensor": [[4.72, 0, 0.04], [0, 4.29, 0], [-0.09, 0, 3.38]]}, {"site": "Ni", "mean": 2.52, "tensor": [[2.54, 0, -0.18], [0, 2.48, 0], [0.18, 0, 2.53]]}, {"site": "W", "mean": 6.8, "tensor": [[6.98, 0, 0.09], [0, 6.96, 0], [-0.17, 0, 6.47]]}, {"site": "O1", "mean": -2.18, "tensor": [[-1.26, 0, 0.46], [0, -1.11, 0], [0.69, 0, -4.18]]}, {"site": "O2", "mean": -2.62, "tensor": [[-2.69, 0, 0.46], [0, -2.13, 0], [0.35, 0, -3.03]]}, {"site": "O3", "mean": -2.32, "tensor": [[-2.66, -1.19, 0.06], [-1.33, -2.85, 0.05], [-0.13, -0.04, -1.44]]}, {"site": "O4", "mean": -2.6, "tensor": [[-3.05, 0.91, -0.54], [0.82, -2.96, 0.57], [-0.33, 0.27, -1.8]]}], "infrared_active_frequencies_cm-1": [-63, 113, 128, 141, 144, 163, 175, 204, 235, 243, 250, 253, 269, 277, 307, 311, 326, 357, 370, 423, 503, 545, 567, 633, 673, 815, 863], "permittivity_that_each_adds": null, "other_optical_frequencies_cm-1": [-19, 68, 83, 91, 109, 128, 136, 138, 149, 154, 167, 201, 210, 248, 261, 290, 312, 314, 365, 393, 421, 425, 456, 470, 493, 562, 630, 675, 762, 877], "highest_polar_longitudinal_frequency_cm-1": 905}, "structure": {"cell": {"a": 5.529, "b": 5.503, "c": 7.837, "beta": 90.24}, "sites": [["Na", "2e", 0.2344, 0.25, 0.5], ["La", "2e", 0.2513, 0.25, -0.0014], ["Ni", "2e", 0.7476, 0.25, 0.7471], ["W", "2e", 0.7503, 0.25, 0.2707], ["O", "2e", 0.6661, 0.25, 0.4933], ["O", "2e", 0.8235, 0.25, 0.0069], ["O", "4f", 0.0148, 0.5058, 0.7192], ["O", "4f", 0.4914, 0.51, 0.7998]], "relaxed_in": "r²SCAN+U (U = 2.4 eV on Ni and 3 eV on W)", "starting_structure": "a calculated one from the Open Quantum Materials Database"}, "ground_state": {"method": "r²SCAN+U", "program": "dft", "energy_above_hull_meV_per_atom": 0, "magnetic_order": "antiferromagnetic"}, "notes_on_the_results": {"notes": ["Those differ slightly, which adds to the error of any difference between the runs, and can by itself fail a check.", "Perturbation theory here doesn't take r²SCAN with spin, so the electronic permittivity is HSE06's, on the same structure. The field's k-mesh was a little too coarse. So HSE06's response is corrected by half of the change that PBEsol+U shows from that mesh to a converged one, since HSE06's electronic permittivity changed by about that share in our tests. Uncorrected, the mean electronic permittivity is 4.35.", "The static permittivity is too unsure to count as a result. A vibration at Γ is imaginary, at 63i cm⁻¹, so in r²SCAN+U the crystal would distort, unless zero-point motion or heat holds it. The ions' response holds only at a minimum. Moving the atoms along the vibration at 63i cm⁻¹ would lower the space group to P2_1. From the electrons and the real vibrations alone, the static permittivity would be 23.1 along b, and from 16.0 to 17.6 in the plane of a and c, with a mean of 18.9. That leaves out a polar vibration that came out imaginary or at zero, so a real crystal's value may be far higher for a field along that vibration's dipole.", "The lowest optical vibration's kinetic energy is 66% O and 23% La, and the highest one's 99% O.", "By site, the lowest vibration's kinetic energy is 47% O3, 23% La and 16% O4.", "The structure's symmetry forbids piezoelectricity.", "For comparison, the crystal was relaxed again and calculated wholly in PBEsol, with a U of 6.2 eV on Ni and 6.2 eV on W. Its volume there is 0.6% smaller. Its gap on the k-mesh is then 3.55 eV. That gives a mean electronic permittivity of 4.87 and no firm static one, with the lowest vibration at 72i cm⁻¹. That relaxation, and any run in PBEsol with phonons or Berry phases, count in this record's times, but not in its values.", "The remaining notes are on the crystal's structure and ground state.", "The ground state's band edges weren't searched for again with spin–orbit coupling, so its gap with that may be too wide."]}, "run_times": {"this_property": ["r²SCAN+U finite-difference Γ-point phonons with their ground state (40 atoms, 16 k-points, spin-polarised): 9.2 min on 16 vCPUs (AMD EPYC).", "r²SCAN+U single point with Berry-phase polarisation, 37 runs (40 atoms, 36 k-points, spin-polarised): 24 to 85 s each on 16 vCPUs, summing to 36 min.", "HSE06 single point (40 atoms, 9 k-points, spin-polarised): 57 s on 16 vCPUs (AMD EPYC).", "HSE06 DFPT permittivity and Born charges with their ground state (40 atoms, 9 k-points, spin-polarised): 43 min on 32 vCPUs (AMD EPYC).", "PBEsol+U single point (40 atoms, 16 k-points, spin-polarised): 29 s on 4 vCPUs (AMD EPYC).", "PBEsol+U single point, 2 runs (40 atoms, 80 k-points, spin-polarised): 21 to 23 s each on 16 vCPUs (AMD EPYC).", "PBEsol+U single point with band energies, 6 runs (40 atoms, 80 k-points, spin-polarised): from 27 s (bands at 15 k-points) to 60 s (bands at 73 k-points) on 16 vCPUs (AMD EPYC), summing to 4.7 min.", "PBEsol+U DFPT permittivity and Born charges with their ground state (40 atoms, 9 k-points, spin-polarised): 4.5 min on 16 vCPUs (AMD EPYC).", "PBEsol+U DFPT permittivity and Born charges with their ground state (40 atoms, 16 k-points, further k-points of its own for the field's response, spin-polarised): 1.7 min on 16 vCPUs (AMD EPYC).", "PBEsol+U relaxation (40 atoms, 16 k-points, spin-polarised, 6 steps): 23 s on 16 vCPUs (AMD EPYC).", "PBEsol+U DFPT Γ-point phonons, permittivity and Born charges with their ground state (40 atoms, 24 k-points, further k-points of its own for the field's response, spin-polarised): 8.9 min on 16 vCPUs (AMD EPYC).", "Together these used 41 vCPU-hours."]}}